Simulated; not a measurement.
{"formula": "C8H17B10NO", "space_group": "P2_1", "property": "spin–orbit splittings at the band edges", "method": {"name": "r²SCAN with spin–orbit coupling", "program": "dft", "known_error": "In our tests on 11 semiconductors with no atom heavier than tellurium, r²SCAN's split-off energies were typically 5% under the measured ones (in Carrier and Wei, arXiv:cond-mat/0403409), while its gaps are usually too narrow, and its spin splittings have had only one test against measurement (Sakano et al., arXiv:1205.3005)."}, "notes": ["The bands, and so the gap, were made self-consistent with spin–orbit coupling, with no atom moved.", "Coordinates of k are in the reciprocal axes of the conventional cell.", "The remaining notes are on the crystal's structure and ground state.", "In a crystal of molecules, the gap in r²SCAN+rVV10 was typically 35 to 45% narrower than by G₀W₀ in our tests."], "structure": {"cell": {"a": 10.145, "b": 6.714, "c": 10.134, "beta": 105.16}, "sites": [["C", "2a", 0.0011, 0, 0.1188], ["C", "2a", 0.1099, 0.9465, 0.2527], ["C", "2a", 0.14, 0.4259, 0.8825], ["C", "2a", 0.234, 0.5563, 0.8509], ["C", "2a", 0.2947, 0.1692, 0.9151], ["C", "2a", 0.316, 0.7279, 0.3867], ["C", "2a", 0.3627, 0.4863, 0.8507], ["C", "2a", 0.394, 0.2879, 0.8833], ["H", "2a", 0.0037, 0.6625, 0.8834], ["H", "2a", 0.0544, 0.3246, 0.6185], ["H", "2a", 0.0431, 0.2381, 0.372], ["H", "2a", 0.0783, 0.0481, 0.9657], ["H", "2a", 0.1044, 0.5667, 0.233], ["H", "2a", 0.1529, 0.9885, 0.6397], ["H", "2a", 0.193, 0.5599, 0.5404], ["H", "2a", 0.2048, 0.7096, 0.8249], ["H", "2a", 0.2516, 0.2385, 0.2182], ["H", "2a", 0.2882, 0.8124, 0.1375], ["H", "2a", 0.3151, 0.0136, 0.9426], ["H", "2a", 0.3482, 0.2539, 0.5358], ["H", "2a", 0.381, 0.6005, 0.3854], ["H", "2a", 0.4358, 0.8227, 0.6283], ["H", "2a", 0.437, 0.5845, 0.8247], ["H", "2a", 0.4926, 0.2257, 0.8836], ["H", "2a", 0.4988, 0.9746, 0.3778], ["B", "2a", 0.062, 0.8571, 0.3918], ["B", "2a", 0.1214, 0.104, 0.3874], ["B", "2a", 0.1493, 0.7063, 0.3003], ["B", "2a", 0.1824, 0.9564, 0.5358], ["B", "2a", 0.2004, 0.7091, 0.481], ["B", "2a", 0.2467, 0.1059, 0.2941], ["B", "2a", 0.2641, 0.86, 0.2407], ["B", "2a", 0.2966, 0.1111, 0.4752], ["B", "2a", 0.3453, 0.8666, 0.5325], ["B", "2a", 0.3845, 0.9587, 0.3835], ["O", "2a", 0.0391, 0.9314, 0.0035], ["N", "2a", 0.1705, 0.2352, 0.9144]], "relaxed_in": "r²SCAN+rVV10", "starting_structure": "a measured one from the Crystallography Open Database"}, "values": {"r²SCAN_gap_without_the_coupling_eV": 4.2, "r²SCAN_gap_with_the_coupling_eV": 4.2, "valence_top_at": "zone-boundary point k = (0, 0, 0.5)", "conduction_bottom_at": "zone-boundary point k = (0.5, 0, −0.5)", "valence_spin_splitting_meV": 0, "valence_spin_splitting_coefficient_α_eV_Å": "under 0.05", "conduction_spin_splitting_meV": 0, "conduction_spin_splitting_coefficient_α_eV_Å": "under 0.05"}, "ground_state": {"method": "r²SCAN+rVV10", "program": "dft", "energy_above_hull_meV_per_atom": 236, "magnetic_order": "none"}, "notes_on_the_results": {"notes": ["Without the coupling, neither edge is a threefold level that lies clear of the other bands, so no split-off energy is given.", "Spins at the valence edge: the band's two branches lie within 1 meV of each other. Near the zone-boundary point k = (0, 0, 0.5) they have no splitting that is linear in k, or one with a coefficient under 0.05 eV Å. The fit gives about 0.006, which is too small to be resolved here.", "Spins at the conduction edge: the band's two branches lie within 1 meV of each other. Near the zone-boundary point k = (0.5, 0, −0.5) they have no splitting that is linear in k, or one with a coefficient under 0.05 eV Å."]}, "run_times": {"this_property": ["r²SCAN single point, 2 runs (74 atoms): 17 s (18 k-points) and 41 s (54 k-points) on 16 vCPUs (Intel Xeon).", "r²SCAN single point with band energies, 2 runs (74 atoms, 18 k-points): 25 s (bands at 17 k-points) and 42 s (bands at 46 k-points) on 16 vCPUs (Intel Xeon).", "r²SCAN+SOC single point with band energies (74 atoms, 18 k-points, with a search for the band edges over many further k-points): 2.0 min on 16 vCPUs (AMD EPYC).", "Together these used 66 vCPU-minutes."]}}